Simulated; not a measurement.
{"formula": "Ba3CaPt", "space_group": "Pm-3m", "property": "orbital make-up of the electronic states", "method": {"name": "r²SCAN, with Löwdin's projections of the states", "program": "our DFT code", "known_error": "In our tests on 61 crystals, our DFT code and VASP agreed within 0.05 eV on a centre and 1 point on a share nine times in ten, but another choice of orbitals often changes a share by 10 to 60% of itself, and typically moves a centre by 0.1 eV, or by 0.3 for an early metal's d and 0.7 for a metal's p."}, "notes": ["Our DFT code projects the states on free atoms' orbitals, made orthogonal by Löwdin's method, and our own script averages over energy, so counts and shares are approximate.", "A shell's centre is the mean energy of the middle 80% of its filled states, over all its element's atoms, and its marks are the means around their 10% and 90% points. Its count includes its share of the bonds, so a formally empty shell has one too.", "Energies are from the Fermi level, and states are counted down to −12 eV, or −17 for Ba 5p. A shell may have gaps between its marks, so its centre is a mean and needn't be a level. Weight in a distant band can pull a mark far out, and the centre too.", "Densities of states are of both spins, and are converged to about 5%, except beside narrow peaks and in dips. Those at the Fermi level are averaged over about 0.1 eV, so beside a steep edge they take in its tail.", "The rest of the states lies in shells that aren't named, such as most elements' outer s, or in no orbital, as between the atoms. Most metals' empty p shells aren't projected on, so their neighbours' counts and shares take in part of that weight.", "The empty d shells of Ba and Ca are projected on for the shares, and not for the counts.", "The d shells of Ba and Ca are wide enough to take in part of the neighbours' states, so their weight at the Fermi level can be too high.", "These states are calculated without spin–orbit coupling, which would split Ba 5p and Pt 5d."], "structure": {"cell": {"a": 6.285}, "sites": [["Ba", "3c", 0, 0.5, 0.5], ["Ca", "1a", 0, 0, 0], ["Pt", "1b", 0.5, 0.5, 0.5]], "relaxed_in": "r²SCAN", "starting_structure": "a calculated one from the Alexandria database"}, "values": {"filled_shells": {"Ba 5p": {"electrons_per_atom": 6.0, "centre_eV": -14.27, "lower_mark_eV": -14.4, "upper_mark_eV": -14.1}, "Pt 5d": {"electrons_per_atom": 9.5, "centre_eV": -3.01, "lower_mark_eV": -3.2, "upper_mark_eV": -2.6}}, "states_at_the_fermi_level_per_eV_per_atom": 0.64, "mean_states_per_eV_per_atom_in_ranges_from_the_fermi_level": {"−1.5 to 0 eV": 0.56, "−0.3 to 0 eV": 0.74, "0 to 0.3 eV": 0.59, "0 to 1.5 eV": 1.58}, "shares_at_the_fermi_level_percent": {"Ba 5d": 58, "Ca 3d": 16, "Pt 5d": 1, "the rest": 25}, "states_at_the_fermi_level_per_eV_per_atom_of_its_element": {"Ba 5d": 0.62, "Ca 3d": 0.52, "Pt 5d": 0.043}}, "ground_state": {"method": "r²SCAN", "program": "our DFT code", "energy_above_hull_meV_per_atom": 62, "magnetic_order": "none"}, "notes_on_the_results": {"notes": ["Within 1.5 eV of the Fermi level the density of states, per eV and atom and averaged over about 0.1 eV, is highest (2.15) at +1.15 eV. Unaveraged, it is under 0.002, as in a gap or a very light band, from about −1.31 to −1.01 eV."]}, "run_times": {"this_property": ["Our DFT code, r²SCAN single point with density of states, 2 runs (5 atoms, 6×6×6 k-mesh, 11×11×11 k-mesh for the density of states): 29 to 30 s each on 4 vCPUs (Intel Xeon).", "Of these, the runs added for the analysis of the shells (methods run: r²SCAN) used 1.9 vCPU-minutes.", "Of these, the runs added for the analysis of the Fermi level (methods run: r²SCAN) used 2.0 vCPU-minutes.", "A calculation may also rest on runs that weren't added for it."]}}